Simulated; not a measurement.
{"series": "CCHCHCCHC*, on the clean faces of conductors", "what_changes": "the face", "about": "These values are gathered from the members' own records, and the series may have further members that aren't given here. A pair of members is compared in the methods that have both. The methods disagree on it if two put it in opposite orders, each by more than any stated margin, and it's otherwise too close to tell if one is within that margin. Signs are counted likewise. A percentage is null where the mean size is within the margin. Agreement between methods doesn't show that they're right.", "quantities": [{"quantity": "the energy of 6 CH4(g) → CCHCHCCHC* + 10.5 H2(g), in eV", "methods_and_checks": ["Plane-wave PAW DFT. rev-vdW-DF2 made the structures and vibrations, from starts that learned potentials proposed, and r²SCAN+rVV10, optB88-vdW and RPBE are single points on those structures. optB88-vdW is close kin to rev-vdW-DF2, so their agreement shows little, and RPBE has no dispersion, so it binds large fragments too weakly. A star marks what is adsorbed. Each fragment is alone in its cell on a clean face, where a film that grows is crowded and rough. Energies are electronic, with no zero-point energy unless they say so. Against 9 binding energies of H, O and small molecules on Ru, Rh and Ir, derived from measurements, the mean absolute error was 0.33 eV (29% of the mean size) in rev-vdW-DF2, 0.49 (43%) in r²SCAN+rVV10, 0.33 (29%) in optB88-vdW and 0.29 (25%) in RPBE. In rev-vdW-DF2, all of them were too strong. RPBE's error is mostly that of NH₃ and two alkanes, which it binds too weakly or not at all. In rev-vdW-DF2, 7 differences between them of over 0.2 eV (0.61 on average) were 25% off, and 100% had the right sign. So rev-vdW-DF2 missed our pass mark (0.2 eV and 25%, with differences under 50% off and 85% right in sign). Trends between faces are barely tested. No measured case had a halogen, a precursor or a large ligand, or was on Mo or a compound."], "members": [{"member": "C49-TiSi₂(021)", "rev-vdW-DF2": 6.98, "r²SCAN+rVV10": 7.88, "optB88-vdW": 6.93, "RPBE": 8.9}, {"member": "C54-TiSi₂(111)", "note": "It moves an atom of the slab by 0.77 Å, so it doesn't simply lie on the face as that was cut.", "rev-vdW-DF2": 7.34, "r²SCAN+rVV10": 8.4, "optB88-vdW": 7.45, "RPBE": 9.54}, {"member": "Co(0001)", "note": "It changes the cell's moment by -5.5 μB in rev-vdW-DF2, but by -2.5 in r²SCAN+rVV10, so their magnetic states may differ.", "rev-vdW-DF2": 6.92, "r²SCAN+rVV10": 8.57, "optB88-vdW": 7.12, "RPBE": 9.38}, {"member": "Ir(111)", "rev-vdW-DF2": 5.84, "r²SCAN+rVV10": 6.45, "optB88-vdW": 6.01, "RPBE": 7.81}, {"member": "Ni(111)", "rev-vdW-DF2": 7.14, "r²SCAN+rVV10": 8.15, "optB88-vdW": 7.19, "RPBE": 9.2}, {"member": "Rh(111)", "rev-vdW-DF2": 6.13, "r²SCAN+rVV10": 6.71, "optB88-vdW": 6.37, "RPBE": 8.33}, {"member": "Ru(0001)", "rev-vdW-DF2": 5.24, "r²SCAN+rVV10": 5.91, "optB88-vdW": 5.5, "RPBE": 7.43}, {"member": "Ru(10-11)", "rev-vdW-DF2": 4.32, "r²SCAN+rVV10": 4.91, "optB88-vdW": 4.63, "RPBE": 6.52}, {"member": "RuAl(110)", "rev-vdW-DF2": 6.55, "r²SCAN+rVV10": 7.19, "optB88-vdW": 6.72, "RPBE": 8.56}, {"member": "tetragonal MoSi₂(110)", "rev-vdW-DF2": 6.27, "r²SCAN+rVV10": 7.13, "optB88-vdW": 6.27, "RPBE": 8.25}], "agreement": {"margin": 0.05, "all methods but RPBE": {"on_each_member's_sign": {"agree": 10, "disagree": 0}, "on_each_pair's_order": {"agree": 41, "disagree": 4}}, "all methods": {"on_each_member's_sign": {"agree": 10, "disagree": 0}, "on_each_pair's_order": {"agree": 41, "disagree": 4}}, "r²SCAN+rVV10 against rev-vdW-DF2": {"on_each_member's_sign": {"agree": 10, "disagree": 0}, "on_each_pair's_order": {"agree": 42, "disagree": 3}, "mean_difference": 0.857, "mean_absolute_difference_as_percent_of_the_mean_size": 13.7, "mean_absolute_difference_in_changes_between_members_as_percent_of_their_mean_size": 32.5}, "optB88-vdW against rev-vdW-DF2": {"on_each_member's_sign": {"agree": 10, "disagree": 0}, "on_each_pair's_order": {"agree": 43, "disagree": 2}, "mean_difference": 0.146, "mean_absolute_difference_as_percent_of_the_mean_size": 2.5, "mean_absolute_difference_in_changes_between_members_as_percent_of_their_mean_size": 12.9}, "RPBE against rev-vdW-DF2": {"on_each_member's_sign": {"agree": 10, "disagree": 0}, "on_each_pair's_order": {"agree": 42, "disagree": 3}, "mean_difference": 2.12, "mean_absolute_difference_as_percent_of_the_mean_size": 33.8, "mean_absolute_difference_in_changes_between_members_as_percent_of_their_mean_size": 16.9}}}]}